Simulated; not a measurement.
{"formula": "InGa4", "space_group": "Fmmm", "property": "Bader charges", "method": {"name": "r²SCAN, with Bader's analysis of the density", "program": "our DFT code", "known_error": "In our tests on over 100 crystals, our DFT code's and VASP's mean charges of an element differed by 0.01 e in the median, and by about 0.3 e at most, in perchlorates, where our DFT code's match a calculation with all the electrons."}, "notes": ["A Bader charge is not an oxidation state: in a salt it's usually smaller, and in an alloy it also counts how the atoms share the space.", "Our own script averages the atoms' charges, and gives any maximum of the density on a bond between two like atoms of a non-metal or metalloid to those atoms.", "Electrons between the atoms, as in an electride, count as an atom's unless the density has a maximum there."], "structure": {"cell": {"a": 4.105, "b": 4.836, "c": 19.809}, "sites": [["In", "4a", 0, 0, 0], ["Ga", "8i", 0, 0, 0.2036], ["Ga", "8i", 0, 0, 0.3874]], "relaxed_in": "r²SCAN", "starting_structure": "a calculated one from the Alexandria database"}, "values": {"mean_charges_e": {"In": 0.13, "Ga": -0.03}, "mean_basin_volumes_Å3": {"In": 22.9, "Ga": 18.8}}, "ground_state": {"method": "r²SCAN", "program": "our DFT code", "energy_above_hull_meV_per_atom": 125, "magnetic_order": "none"}, "notes_on_the_results": {"notes": ["The remaining notes are on the crystal's structure and ground state.", "Another structure of this formula, one from Alexandria in space group Fmmm too but with its atoms arranged differently, lies 72 meV per atom below the crystal."]}, "run_times": {"this_property": ["Our DFT code, r²SCAN single point with Bader charges (5 atoms, 960 k-points): 19 s on 4 vCPUs (AMD EPYC)."]}}